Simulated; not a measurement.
{"formula": "Sr6Te5", "space_group": "C2/m", "property": "band gap under pressure", "method": {"name": "r²SCAN+rVV10, from cells of slightly less and more volume with the shape and atoms relaxed, at 0 K", "program": "dft", "known_error": "In our tests of r²SCAN on nine mostly stiff crystals without moments, the gap's dE/d ln V was on average 1.0 eV from the measured one and its dE/dP 7 meV per GPa, though a soft crystal's error per GPa can be many times that."}, "notes": ["The slopes leave out spin–orbit coupling, which can change them."], "caution": "Some of these results are doubtful; see the notes after them.", "values": {"gap_slope_with_pressure_meV_per_GPa": -18.5, "gap_slope_with_log_volume_eV": 0.57, "least_direct_gap_slope_with_log_volume_eV": 0.66, "hydrostatic_bulk_modulus_GPa": 30.8}, "structure": {"cell": {"a": 8.105, "b": 14.033, "c": 8.106, "beta": 109.52}, "sites": [["Sr", "4i", 0.2561, 0, 0.7475], ["Sr", "8j", 0.2448, 0.337, 0.7457], ["Te", "2a", 0, 0, 0], ["Te", "4g", 0, 0.3309, 0], ["Te", "4h", 0, 0.1663, 0.5]], "relaxed_in": "r²SCAN+rVV10", "starting_structure": "a calculated one from the Alexandria database"}, "ground_state": {"method": "r²SCAN+rVV10", "program": "dft", "energy_above_hull_meV_per_atom": 55, "band_gap_eV": 0.36, "band_gap_with_spin_orbit_eV": 0.36, "magnetic_order": "none"}, "notes_on_the_results": {"notes": ["With 1% less and more volume (steps of 0.01 in ln V), and the shape and atoms relaxed, the pressure changes by +0.31 and −0.30 GPa, which is a bulk modulus of 30.8 GPa. Each 1% of volume changes a by 0.33%, b by 0.34% and c by 0.33%, and the angles too.", "The r²SCAN+rVV10 gap changes by −4 meV when squeezed and by +7 meV when stretched, so dE/d ln V is 0.57 eV and dE/dP is −18.5 meV per GPa.", "The least direct gap changes by −5 meV when squeezed and by +8 meV when stretched, so its dE/d ln V is 0.66 eV and its dE/dP is −21.3 meV per GPa.", "A slope of under 1 eV in the volume is within the method's error, so even its sign is unsure.", "The remaining notes are on the crystal's structure and ground state.", "In r²SCAN+rVV10, a gap as narrow as this crystal's is often half the real one, or less."]}, "run_times": {"this_property": ["r²SCAN+rVV10 relaxation in a fixed cell, 7 runs (11 atoms, 96 k-points): from 6 s (1 step) to 43 s (4 steps) on 16 vCPUs, summing to 2.5 min.", "r²SCAN+rVV10 single point with band energies, 3 runs (11 atoms): from 11 s (63 k-points, bands at 32 k-points) to 15 s (60 k-points, bands at 32 k-points) on 16 vCPUs (Intel Xeon), summing to 38 s.", "Together these used 51 vCPU-minutes."]}}